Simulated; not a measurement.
{"formula": "SrZnSb2", "space_group": "Pnma", "property": "Mössbauer parameters", "of": {"nucleus": "121Sb"}, "method": {"name": "r²SCAN+rVV10", "program": "dft", "known_error": "In our tests its isomer shifts missed 16 measured ones by 0.5 mm/s on average, and its quadrupole couplings missed 83 measured ones of various elements, three of them Sb's, by 10% in the median."}, "notes": ["The parameters are for atoms at rest. Velocities are for the γ ray of 37.13 keV. The coupling is eQVzz, for the ground level's tabulated quadrupole moment Q of −543 mb (Stone, IAEA, INDC(NDS)-0833, 2021). A site's number counts its element's sites in the structure's order.", "The isomer shift is against InSb, from the density at the nucleus by a straight line that is fitted to the measured shifts of 16 sites. In our tests that line put InSb itself at +0.47 mm/s, and not at zero. How well it ranks similar crystals hasn't been tested.", "Spin–orbit coupling is left out, which can move the gradients at and beside Sb. In our tests it moved some heavy elements' by next to nothing, and Bi's in Bi₂Se₃ by over half."], "caution": "The crystal's structure or ground state is in some doubt; see the notes after the results.", "values": {"sites": {"Sb1": {"isomer_shift_mm_per_s": -1.09, "quadrupole_coupling_mm_per_s": 19.75, "Vzz_1e21_V_per_m2": -45.0, "asymmetry": 0.16, "Vzz_axis": "along a"}, "Sb2": {"isomer_shift_mm_per_s": 0.76, "quadrupole_coupling_mm_per_s": -0.47, "Vzz_1e21_V_per_m2": 1.08, "asymmetry": 0.14, "Vzz_axis": "along c"}}, "mean_isomer_shift_mm_per_s": -0.16}, "structure": {"cell": {"a": 22.764, "b": 4.381, "c": 4.428}, "sites": [["Sr", "4c", 0.1162, 0.25, 0.2267], ["Zn", "4c", 0.2501, 0.25, 0.7261], ["Sb", "4c", 0.0013, 0.25, 0.7181], ["Sb", "4c", 0.3223, 0.25, 0.2265]], "relaxed_in": "r²SCAN+rVV10", "starting_structure": "a measured one from the Crystallography Open Database"}, "ground_state": {"method": "r²SCAN+rVV10", "program": "dft", "energy_above_hull_meV_per_atom": 0, "magnetic_order": "none"}, "notes_on_the_results": {"notes": ["By Löwdin's projections, Sb1's valence shell holds 1.63 s and 3.43 p electrons, of which the p orbital along the axis of Vzz holds 1.47 electrons, and the two across it 0.98 each on average; Sb2's valence shell holds 1.62 s and 4.29 p electrons, of which the p orbital along the axis of Vzz holds 1.42 electrons, and the two across it 1.44 each on average. These counts move charge from anions to cations, so they compare only between sites with like neighbours, and to about 0.03 electron. In our tests such counts followed large changes of a gradient, but not always those of about 10%. In a few test crystals an s electron was worth about −19 mm/s of shift, and a p electron +1.", "The remaining notes are on the crystal's structure and ground state.", "The ground state's bands, in r²SCAN+rVV10, touch or overlap only slightly, and that functional can close a real gap."]}, "run_times": {"this_property": ["r²SCAN+rVV10 single point with electric field gradients, 2 runs (16 atoms): 18 s (252 k-points) and 29 s (400 k-points) on 16 vCPUs (AMD EPYC).", "r²SCAN+rVV10 single point (16 atoms, 252 k-points): 22 s on 16 vCPUs (AMD EPYC).", "Together these used 18 vCPU-minutes."]}}